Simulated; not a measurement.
{"formula": "HfTa2Ga4", "space_group": "I4/mmm", "property": "relaxed structure and formation energy", "method": {"name": "r²SCAN", "program": "dft", "known_error": "On alloys and other crystals with few anions or none in our tests, it missed measured formation enthalpies by 0.05 eV per atom and volumes by 1.5% on average. Its competing phases and elements may have used any of our builds. Put on one zero, their energies agreed within 0.13 meV per atom in nine of ten, but about one magnetic run in fifty ended in another state."}, "notes": ["A learned potential took the relaxation's first steps, and DFT finished it. No distortion of lower symmetry was looked for, except any that an order of spins or orbitals brings, so the crystal may be unstable against one.", "The values with spin–orbit coupling rest on a further run, with no atom moved. All the others leave it out.", "The hull is built from a list of measured and predicted phases of these elements, in the same method. Most of those were relaxed by a learned potential and then loosely by DFT, which in a few left the potential's cell as it was.", "In our tests the cohesive energies of 22 transition metals missed by 0.4 eV per atom on average, and a compound carries its elements' errors in proportion.", "The states at the Fermi level are averaged over about 0.1 eV.", "The formation energy is relative to hcp Hf, bcc Ta and α-Ga.", "Our list of phases has no other structure of this formula, so none was compared."], "structure": {"cell": {"a": 6.541, "c": 5.489}, "sites": [["Hf", "2a", 0, 0, 0], ["Ta", "4d", 0, 0.5, 0.25], ["Ga", "8h", 0.304, 0.304, 0]], "relaxed_in": "r²SCAN", "before_relaxation": {"source": "a guess, made by putting other elements into another crystal's structure, and relaxing or resizing it with learned potentials", "space_group": "I4/mmm", "cell": {"a": 6.53, "c": 5.506}, "sites": [["Hf", "2a", 0, 0, 0], ["Ta", "4d", 0, 0.5, 0.25], ["Ga", "8h", 0.3051, 0.3051, 0]]}}, "values": {"formation_energy_eV_per_atom": -0.357, "energy_above_hull_meV_per_atom": 45, "cohesive_energy_eV_per_atom": 5.16, "band_gap_eV": 0.0, "states_at_fermi_level_per_eV_per_atom": 0.22, "unenhanced_sommerfeld_coefficient_mJ_per_K2_per_mol_of_atoms": 0.51, "density_g_per_cm3": 11.59, "volume_Å3_per_atom": 16.77, "magnetic_order": "none", "formation_energy_with_spin_orbit_eV_per_atom": -0.362, "band_gap_with_spin_orbit_eV": 0.0, "states_at_fermi_level_with_spin_orbit_per_eV_per_atom": 0.2, "dimensions_of_bonding": 3, "is_polar": false, "nearest_neighbours_Å": {"Ga–Ga": 2.56, "Ta–Ga": 2.73, "Hf–Ga": 2.81}, "neighbours": {"Hf": "12 Ga (4 at 2.81 and 8 at 3.29 Å) and 8 Ta at 3.55 Å", "Ta": "8 Ga at 2.73 Å, 2 Ta at 2.74 Å and 4 Hf at 3.55 Å", "Ga": "4 Ga (2 at 2.56 and 2 at 2.92 Å), 4 Ta at 2.73 Å and 3 Hf (1 at 2.81 and 2 at 3.29 Å)"}, "lowest_mixture_of_other_formulas": [{"formula": "Ta3Ga2", "space_group": "P4/mbm", "share_of_atoms": 0.476, "formation_energy_eV_per_atom": -0.364, "structure_is_from": "the Materials Project"}, {"formula": "HfGa3", "space_group": "I4/mmm", "share_of_atoms": 0.381, "formation_energy_eV_per_atom": -0.412, "structure_is_from": "the Materials Project"}, {"formula": "HfGa2", "space_group": "I4_1/amd", "share_of_atoms": 0.143, "formation_energy_eV_per_atom": -0.501, "structure_is_from": "the Materials Project"}], "energy_above_that_mixture_meV_per_atom": 45}, "notes_on_the_results": {"notes": ["The relaxed crystal is itself among the listed phases, one built by analogy with a form of HfV₂Ga₄.", "No lower state came from starting with parallel or opposed spins.", "It has no gap, as the valence and conduction bands overlap, by at least 0.65 eV.", "With spin–orbit coupling it has no gap, as the valence and conduction bands overlap by at least 0.41 eV. Without it there is none, as they overlap by at least 0.65 eV. The two overlaps come from different k-points, so a change in them needn't all be the coupling's."]}, "run_times": {"relaxation_and_ground_state": ["The learned potential PET-MAD, first guess at the structure, which DFT may not use (7 atoms): 16 s on 4 vCPUs (AMD EPYC).", "r²SCAN single point, 8 runs: from 7 s (7 atoms, 256 k-points, light settings) to 25 s (14 atoms, 128 k-points, spin-polarised, light settings) on 4 vCPUs, summing to 96 s.", "r²SCAN single point (14 atoms, 128 k-points, spin-polarised, light settings): 14 s on 16 vCPUs (AMD EPYC).", "r²SCAN relaxation (7 atoms, 7×7×7 k-mesh, 5 steps): 11 s on 4 vCPUs (Intel Xeon).", "r²SCAN relaxation (7 atoms, 9×9×9 k-mesh, 4 steps): 7 s on 16 vCPUs (AMD EPYC).", "r²SCAN single point with band energies, 3 runs (7 atoms, 360 k-points): from 9 s (bands at 22 k-points) to 14 s (bands at 163 k-points) on 4 vCPUs, summing to 32 s.", "r²SCAN single point with band energies (7 atoms, 360 k-points, bands at 570 k-points): 13 s on 16 vCPUs (AMD EPYC).", "r²SCAN single point with density of states (7 atoms, 192 k-points, 1,536-point k-mesh for the density of states): 15 s on 4 vCPUs (AMD EPYC).", "r²SCAN+SOC single point with density of states (7 atoms, 192 k-points, 1,536-point k-mesh for the density of states): 12 s on 16 vCPUs (AMD EPYC).", "r²SCAN+SOC single point with band energies (7 atoms, 192 k-points, bands at 11 k-points): 15 s on 4 vCPUs (AMD EPYC).", "Together these used 25 vCPU-minutes."]}}